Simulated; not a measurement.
{"formula": "CaBiCr2O8", "space_group": "I-4m2", "property": "surface energy and work function", "of": {"face": "(1 0 0)", "termination": "2 O, with CaBiCr2O4 at 1.30 Å beneath it as cut"}, "method": {"name": "r²SCAN on a slab", "program": "dft"}, "notes": ["The cut breaks 4.4 Bi–O (2.38 Å) and 4.4 Ca–O (2.39 Å) bonds per nm², for the two new faces together.", "The slab is bare and stoichiometric. A learned potential (PET-OMat) chose its cut and starting positions, from which r²SCAN relaxed it.", "The values leave out spin–orbit coupling.", "The remaining notes are on the crystal's structure and ground state.", "Without a U, r²SCAN can turn an insulating oxide or halide with moments into a metal.", "r²SCAN can give a metal moments that are too large, or that the real one lacks, and can choose the wrong order."], "caution": "Some of these results are doubtful; see the notes after them.", "structure": {"cell": {"a": 7.247, "c": 6.328}, "sites": [["Ca", "2a", 0, 0, 0], ["Bi", "2c", 0, 0.5, 0.25], ["Cr", "2b", 0, 0, 0.5], ["Cr", "2d", 0, 0.5, 0.75], ["O", "8i", 0.1806, 0, 0.6634], ["O", "8i", 0.321, 0, 0.0848]], "relaxed_in": "r²SCAN", "starting_structure": "a calculated one from the Alexandria database", "slab": {"atoms": 36, "thickness_A": 10.9, "surface_cell": {"a": 6.33, "b": 7.25, "gamma": 90.0}}}, "values": {"surface_energy_J_per_m2": null, "work_function_eV": null}, "ground_state": {"method": "r²SCAN", "program": "dft", "energy_above_hull_meV_per_atom": 40, "magnetic_order": "ferromagnetic"}, "notes_on_the_results": {"notes": ["The slab, or the cell that it's set against, may not have kept the crystal's state of spins and orbitals. So its figures are unreliable, and none is given as a value.", "In r²SCAN+U (U = 1 eV on Cr) the crystal is a metal. Here it's relaxed and cut without the U, which our slabs keep only for closed shells, or for magnets with a clear gap. The slab's d or f electrons may still have settled in other orbitals than the crystal's, which isn't checked directly.", "The remaining notes are on the crystal's structure and ground state.", "The Cr ions lie on a symmetry axis and, by a rough count from the net moment, may have their d level partly filled, and no run started from a Jahn–Teller distortion that alternates from ion to ion. So r²SCAN could have missed a gap that needs such a distortion, or an order of the orbitals or charges."], "on_the_method": {"known_error": "None applies, since it gives no value."}}, "run_times": {"this_property": ["The learned potential PET-OMat, first guess at the structure, which DFT may not use (12 atoms): 9 s on 4 vCPUs (AMD EPYC).", "The learned potential PET-OMat, screening and relaxations of candidate slabs, 3 runs (at most 96 atoms): from 2.6 min (1 face) to 9.8 min (13 faces) on 16 vCPUs (AMD EPYC), summing to 16 min.", "r²SCAN relaxation in a fixed cell, 4 runs (spin-polarised, cell with vacuum): from 97 s (24 atoms, 36 k-points, 7 steps) to 4.4 min (36 atoms, 30 k-points, 8 steps) on 16 vCPUs (Intel Xeon), summing to 13 min.", "r²SCAN single point, 7 runs (spin-polarised): from 54 s (12 atoms, 1,053 k-points) to 3.3 min (36 atoms, 81 k-points, cell with vacuum) on 16 vCPUs (Intel Xeon), summing to 17 min.", "Together these used 12 vCPU-hours.", "These runs were for 4 cuts of its faces together."]}}